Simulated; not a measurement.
{"formula": "CuSiO3·H2O", "space_group": "R-3", "property": "formation and cohesive energy", "units": {"formation energy": "eV per atom", "cohesive energy": "eV per atom"}, "notes": ["The measured volume is a single paper's, mostly at room temperature, and other papers' can differ from it by 1 or 2%.", "These energies are for 0 K, without zero-point motion, and without spin–orbit coupling unless their method names it.", "The starting structure is a measured one from the Crystallography Open Database, with 48 atoms in the primitive cell.", "The ground states with a U are in r²SCAN+U (U = 3 eV on Cu).", "Each ground state has the lowest of a few collinear magnetic orders, which needn't be the real crystal's.", "A method without structure_from relaxed the crystal itself. Its time sums all of its runs on this crystal, with any search of magnetic orders. A method with structure_from starts from that ground state, whose runs its time leaves out, and so does one with relaxed_again_from, which then relaxes the crystal by its own method. Runs on elements and free atoms, which many crystals share, are mostly left out too. Machines differ, so like runs' times can differ severalfold. K-points are counted before symmetry."], "calculated": {"the local density approximation": [{"method": "LDA", "program": "our DFT code", "notes": ["Its PAW files were made for PBE, and in tests two programs' LDA formation energies typically differed by 0.01 eV per atom, and by 0.02 in oxides."], "values": {"formation energy": -1.808}, "volume_above_measured_percent": -4.4, "magnetic_order": "antiferromagnetic", "vCPU_hours": 3.9, "longest_run": "Our DFT code, LDA single point (48 atoms, 54 k-points, spin-polarised, light settings): 79 s on 16 vCPUs (AMD EPYC)"}], "GGAs": [{"method": "BLYP", "program": "our DFT code", "values": {"formation energy": -1.556}, "volume_above_measured_percent": 6.7, "magnetic_order": "antiferromagnetic", "vCPU_hours": 3.0, "longest_run": "Our DFT code, BLYP single point with band energies (96 atoms, 54 k-points, bands at 26 k-points, spin-polarised): 2.0 min on 16 vCPUs (Intel Xeon)"}, {"method": "PBE", "program": "our DFT code", "values": {"formation energy": -1.524}, "volume_above_measured_percent": 3.7, "magnetic_order": "antiferromagnetic", "vCPU_hours": 2.6, "longest_run": "Our DFT code, PBE single point with band energies (96 atoms, 54 k-points, bands at 6 k-points, spin-polarised): 75 s on 16 vCPUs (AMD EPYC)"}, {"method": "PBEsol", "program": "our DFT code", "values": {"formation energy": -1.595}, "volume_above_measured_percent": -0.5, "magnetic_order": "antiferromagnetic", "vCPU_hours": 3.6, "longest_run": "Our DFT code, PBEsol single point with band energies (96 atoms, 54 k-points, bands at 26 k-points, spin-polarised): 3.3 min on 16 vCPUs (AMD EPYC)"}, {"method": "revPBE", "program": "our DFT code", "values": {"formation energy": -1.401}, "volume_above_measured_percent": 6.7, "magnetic_order": "antiferromagnetic", "vCPU_hours": 2.6, "longest_run": "Our DFT code, revPBE single point with band energies (96 atoms, 54 k-points, bands at 26 k-points, spin-polarised): 84 s on 16 vCPUs (Intel Xeon)"}, {"method": "RPBE", "program": "our DFT code", "values": {"formation energy": -1.398}, "volume_above_measured_percent": 7.7, "magnetic_order": "antiferromagnetic", "vCPU_hours": 2.8, "longest_run": "Our DFT code, RPBE single point (48 atoms, 128 k-points, spin-polarised): 57 s on 16 vCPUs (Intel Xeon)"}], "GGAs with dispersion forces": [{"method": "BEEF-vdW", "program": "VASP 6.6.1", "values": {"formation energy": -1.5}, "volume_above_measured_percent": 5.3, "magnetic_order": "antiferromagnetic"}, {"method": "optB86b-vdW", "program": "VASP 6.6.1", "values": {"formation energy": -1.6}, "volume_above_measured_percent": 1.2, "magnetic_order": "antiferromagnetic"}, {"method": "optB88-vdW", "program": "VASP 6.6.1", "values": {"formation energy": -1.64}, "volume_above_measured_percent": 2.0, "magnetic_order": "antiferromagnetic"}, {"method": "PBE+D3", "program": "our DFT code", "values": {"formation energy": -1.538}, "volume_above_measured_percent": 1.2, "magnetic_order": "antiferromagnetic", "vCPU_hours": 3.9, "longest_run": "Our DFT code, PBE+D3 single point with band energies (96 atoms, 54 k-points, bands at 26 k-points, spin-polarised): 3.3 min on 16 vCPUs (AMD EPYC)"}, {"method": "rev-vdW-DF2", "program": "VASP 6.6.1", "values": {"formation energy": -1.595}, "volume_above_measured_percent": 1.6, "magnetic_order": "antiferromagnetic"}, {"method": "revPBE+D3", "program": "our DFT code", "values": {"formation energy": -1.426}, "volume_above_measured_percent": 1.5, "magnetic_order": "antiferromagnetic", "vCPU_hours": 3.1, "longest_run": "Our DFT code, revPBE+D3 single point with band energies (96 atoms, 54 k-points, bands at 26 k-points, spin-polarised): 2.2 min on 16 vCPUs (AMD EPYC)"}, {"method": "rVV10", "program": "VASP 6.6.1", "values": {"formation energy": -1.619}, "volume_above_measured_percent": 3.3, "magnetic_order": "antiferromagnetic"}, {"method": "vdW-DF-cx", "program": "VASP 6.6.1", "values": {"formation energy": -1.561}, "volume_above_measured_percent": 0.6, "magnetic_order": "antiferromagnetic"}, {"method": "vdW-DF2", "program": "VASP 6.6.1", "values": {"formation energy": -1.633}, "volume_above_measured_percent": 7.7, "magnetic_order": "antiferromagnetic"}, {"method": "vdW-DF3-opt2", "program": "VASP 6.6.1", "values": {"formation energy": -1.625}, "volume_above_measured_percent": 1.0, "magnetic_order": "antiferromagnetic"}], "meta-GGAs": [{"method": "LAK", "program": "VASP 6.6.1", "values": {"formation energy": -1.758}, "volume_above_measured_percent": 1.6, "magnetic_order": "ferrimagnetic, undecided"}, {"method": "MS2", "program": "VASP 6.6.1", "values": {"formation energy": -1.572}, "volume_above_measured_percent": 0.5, "magnetic_order": "antiferromagnetic"}, {"method": "revTPSS", "program": "VASP 6.6.1", "notes": ["In our tests this functional took one or more elements, which it isn't run on, to energies that seem too low by over 0.1 eV per atom. A compound could do the same."], "values": {"formation energy": -1.469}, "volume_above_measured_percent": 1.6, "magnetic_order": "antiferromagnetic"}, {"method": "r²SCAN", "program": "our DFT code", "values": {"formation energy": -1.695, "cohesive energy": 4.77}, "volume_above_measured_percent": -0.1, "magnetic_order": "antiferromagnetic", "vCPU_hours": 3.8, "longest_run": "Our DFT code, r²SCAN single point with band energies (96 atoms, 54 k-points, bands at 28 k-points, spin-polarised): 2.1 min on 16 vCPUs (Intel Xeon)"}, {"method": "r²SCAN", "program": "VASP 6.6.1", "values": {"formation energy": -1.695, "cohesive energy": 4.75}, "volume_above_measured_percent": -0.3, "magnetic_order": "antiferromagnetic"}, {"method": "r²SCAN+D3", "program": "our DFT code", "values": {"formation energy": -1.704}, "volume_above_measured_percent": -1.1, "magnetic_order": "antiferromagnetic", "vCPU_hours": 3.7, "longest_run": "Our DFT code, r²SCAN+D3 single point with band energies (96 atoms, 54 k-points, bands at 39 k-points, spin-polarised): 2.6 min on 16 vCPUs (Intel Xeon)"}, {"method": "r²SCAN+D4", "program": "our DFT code", "values": {"formation energy": -1.715}, "volume_above_measured_percent": -1.0, "magnetic_order": "antiferromagnetic", "vCPU_hours": 3.7, "longest_run": "Our DFT code, r²SCAN+D4 single point with band energies (96 atoms, 54 k-points, bands at 39 k-points, spin-polarised): 3.1 min on 16 vCPUs (AMD EPYC)"}, {"method": "r²SCAN+rVV10", "program": "our DFT code", "values": {"formation energy": -1.725, "cohesive energy": 4.85}, "volume_above_measured_percent": -1.1, "magnetic_order": "antiferromagnetic", "vCPU_hours": 2.9, "longest_run": "Our DFT code, r²SCAN+rVV10 single point with band energies (96 atoms, 54 k-points, bands at 39 k-points, spin-polarised): 78 s on 16 vCPUs (AMD EPYC)"}, {"method": "SCAN", "program": "VASP 6.6.1", "values": {"formation energy": -1.725}, "volume_above_measured_percent": -1.0, "magnetic_order": "ferrimagnetic, undecided"}], "functionals with a Hubbard U": [{"method": "r²SCAN+U", "program": "our DFT code", "is_fitted_to_such_measurements": true, "notes": ["The reference energies of O₂, F₂, Cl₂ and each metal with a U, and most values of U, were fitted to measured formation enthalpies, which may have included this crystal's."], "values": {"formation energy": -1.777}, "volume_above_measured_percent": -0.1, "magnetic_order": "antiferromagnetic", "vCPU_hours": 5.2, "longest_run": "Our DFT code, r²SCAN+U search for the lowest filling of the orbitals (48 atoms, 5 k-points, spin-polarised, light settings): 2.4 min on 4 vCPUs (AMD EPYC)"}], "hybrid functionals": [{"method": "B3LYP", "program": "our DFT code", "values": {"formation energy": -1.704}, "volume_above_measured_percent": 3.1, "magnetic_order": "antiferromagnetic, undecided", "vCPU_hours": 13, "longest_run": "Our DFT code, B3LYP single point (48 atoms, 5 k-points, spin-polarised): 7.0 min on 16 vCPUs (Intel Xeon)"}, {"method": "HSE06", "program": "our DFT code", "values": {"formation energy": -1.673}, "volume_above_measured_percent": 0.7, "magnetic_order": "antiferromagnetic, undecided", "vCPU_hours": 11, "longest_run": "Our DFT code, HSE06 single point (48 atoms, 5 k-points, spin-polarised): 7.0 min on 16 vCPUs (AMD EPYC)"}, {"method": "HSE06+D3", "program": "our DFT code", "values": {"formation energy": -1.667}, "volume_above_measured_percent": -1.5, "magnetic_order": "antiferromagnetic, undecided", "vCPU_hours": 11, "longest_run": "Our DFT code, HSE06+D3 single point (48 atoms, 2×2×2 k-mesh, spin-polarised): 4.7 min on 16 vCPUs (AMD EPYC)"}, {"method": "HSEsol", "program": "our DFT code", "values": {"formation energy": -1.732}, "volume_above_measured_percent": -2.2, "magnetic_order": "antiferromagnetic, undecided", "vCPU_hours": 29, "longest_run": "Our DFT code, HSEsol relaxation (48 atoms, 5 k-points, spin-polarised, 10 steps): 28 min on 16 vCPUs (AMD EPYC)"}, {"method": "PBE0", "program": "our DFT code", "values": {"formation energy": -1.678}, "volume_above_measured_percent": 0.6, "magnetic_order": "antiferromagnetic, undecided", "vCPU_hours": 11, "longest_run": "Our DFT code, PBE0 single point (48 atoms, 5 k-points, spin-polarised): 5.9 min on 16 vCPUs (Intel Xeon)"}, {"method": "r²SCAN0", "program": "our DFT code", "values": {"formation energy": -1.813}, "volume_above_measured_percent": -1.4, "magnetic_order": "ferromagnetic", "vCPU_hours": 8.4, "longest_run": "Our DFT code, r²SCAN0 single point (48 atoms, 5 k-points, spin-polarised): 4.1 min on 16 vCPUs (AMD EPYC)"}, {"method": "r²SCANh", "program": "our DFT code", "values": {"formation energy": -1.741}, "volume_above_measured_percent": -0.7, "magnetic_order": "antiferromagnetic, undecided", "vCPU_hours": 10, "longest_run": "Our DFT code, r²SCANh single point with band energies (48 atoms, 3×3×3 k-mesh, bands at 3 k-points, spin-polarised): 4.2 min on 32 vCPUs (Intel Xeon)"}]}, "without_a_value": [{"methods": ["AM05 in VASP"], "why": "It ran, and gave no value of this that we count. Its report says: Elemental O couldn't be calculated in AM05, so there is no formation energy."}, {"methods": ["OFR2 in VASP"], "why": "Our set-up doesn't run it."}]}